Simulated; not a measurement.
{"formula": "Mg9InBi2", "space_group": "P4/mmm", "property": "Bader charges", "method": {"name": "r²SCAN, with Bader's analysis of the density", "program": "our DFT code", "known_error": "In our tests on over 100 crystals, our DFT code's and VASP's mean charges of an element differed by 0.01 e in the median, and by about 0.3 e at most, in perchlorates, where our DFT code's match a calculation with all the electrons."}, "notes": ["Sites are numbered by element in the order of the structure's list, and are given only where an element's atoms differ by 0.05 e or more.", "A Bader charge is not an oxidation state: in a salt it's usually smaller, and in an alloy it also counts how the atoms share the space.", "Our own script averages the atoms' charges, and gives any maximum of the density on a bond between two like atoms of a non-metal or metalloid to those atoms.", "Electrons between the atoms, as in an electride, count as an atom's unless the density has a maximum there.", "The values leave out spin–orbit coupling."], "values": {"mean_charges_e": {"Mg": 1.03, "In": -3.83, "Bi": -2.7}, "charges_of_unlike_sites_e": {"Mg1": 1.2, "Mg2": 0.98, "Mg3": 0.9, "Mg4": 1.06}, "mean_basin_volumes_Å3": {"Mg": 12.4, "In": 59.3, "Bi": 54.2}}, "structure": {"cell": {"a": 4.52, "c": 13.668}, "sites": [["Mg", "1a", 0, 0, 0], ["Mg", "2e", 0, 0.5, 0.5], ["Mg", "2g", 0, 0, 0.3282], ["Mg", "4i", 0, 0.5, 0.1562], ["In", "1c", 0.5, 0.5, 0], ["Bi", "2h", 0.5, 0.5, 0.3323]], "relaxed_in": "r²SCAN", "starting_structure": "a calculated one from the Alexandria database"}, "ground_state": {"method": "r²SCAN", "program": "our DFT code", "energy_above_hull_meV_per_atom": 53, "magnetic_order": "none"}, "run_times": {"this_property": ["Our DFT code, r²SCAN single point with Bader charges (12 atoms, 324 k-points): 27 s on 4 vCPUs (AMD EPYC)."]}}